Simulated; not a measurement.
{"formula": "Sr2ZnAsP", "space_group": "Cmc2_1", "property": "orbital make-up of the electronic states", "method": {"name": "r²SCAN+rVV10, with Löwdin's projections of the states", "program": "our DFT code", "known_error": "In our tests on 61 crystals, our DFT code and VASP agreed within 0.05 eV on a centre and 1 point on a share nine times in ten, but another choice of orbitals often changes a share by 10 to 60% of itself, and typically moves a centre by 0.1 eV, or by 0.3 for an early metal's d and 0.7 for a metal's p."}, "notes": ["Our DFT code projects the states on free atoms' orbitals, made orthogonal by Löwdin's method, and our own script averages over energy, so counts and shares are approximate.", "A shell's centre is the mean energy of the middle 80% of its filled states, over all its element's atoms, and its marks are the means around their 10% and 90% points. Its count includes its share of the bonds, so a formally empty shell has one too.", "In our tests against measurement (in arXiv:1505.05245 and arXiv:2007.11150), r²SCAN put the d states of Zn and Cd 1.6 to 3.2 eV too high.", "Energies are from the valence-band top, and states are counted down to −17 eV. A shell may have gaps between its marks, so its centre is a mean and needn't be a level. Weight in a distant band can pull a mark far out, and the centre too.", "The shares of the highest filled and the lowest empty state are means over any states that are degenerate with them. Those within 0.3 eV can differ, since a flatter band nearby can outweigh that state.", "The rest of the states lies in shells that aren't named, such as most elements' outer s, or in no orbital, as between the atoms. At the lowest empty state it is so large that the named shells are a poor description. Most metals' empty p shells aren't projected on, so their neighbours' counts and shares take in part of that weight.", "The empty d shell of Sr is projected on for the shares, and not for the counts.", "The d shell of Sr is wide enough to take in part of the neighbours' states, so its weight in the filled states can be too high."], "caution": "The crystal's structure or ground state is in some doubt; see the notes after the results.", "structure": {"cell": {"a": 4.272, "b": 16.475, "c": 7.34}, "sites": [["Sr", "4a", 0, 0.0316, 0], ["Sr", "4a", 0, 0.2026, 0.3164], ["Zn", "4a", 0, 0.4063, 0.1376], ["As", "4a", 0, 0.1667, 0.7267], ["P", "4a", 0, 0.4394, 0.7967]], "relaxed_in": "r²SCAN+rVV10", "starting_structure": "a calculated one from the Open Quantum Materials Database"}, "values": {"filled_shells": {"Zn 3d": {"electrons_per_atom": 10.0, "centre_eV": -7.01, "lower_mark_eV": -7.1, "upper_mark_eV": -6.8}, "As 4s": {"electrons_per_atom": 1.8, "centre_eV": -10.23, "lower_mark_eV": -10.6, "upper_mark_eV": -7.5}, "As 4p": {"electrons_per_atom": 4.8, "centre_eV": -1.82, "lower_mark_eV": -3.9, "upper_mark_eV": -0.8}, "P 3p": {"electrons_per_atom": 4.8, "centre_eV": -1.66, "lower_mark_eV": -3.6, "upper_mark_eV": -0.7}}, "shares_within_0.3_eV_of_the_valence_band_top_percent": {"P 3p": 52, "As 4p": 32, "Sr 4d": 11, "Zn 3d": 2, "the rest": 3}, "shares_within_0.3_eV_of_the_conduction_band_bottom_percent": {"Sr 4d": 56, "As 4p": 7, "P 3p": 6, "As 4s": 6, "Zn 3d": 1, "the rest": 25}, "shares_of_the_highest_filled_state_percent": {"P 3p": 61, "As 4p": 29, "Sr 4d": 6, "Zn 3d": 2, "the rest": 2}, "shares_of_the_lowest_empty_state_percent": {"Sr 4d": 28, "As 4s": 16, "P 3p": 9, "the rest": 47}}, "ground_state": {"method": "r²SCAN+rVV10", "program": "our DFT code", "energy_above_hull_meV_per_atom": 9, "magnetic_order": "none"}, "notes_on_the_results": {"notes": ["The remaining notes are on the crystal's structure and ground state.", "Another structure of this formula, one from OQMD in space group Cmc2_1 too but with its atoms arranged differently, lies 9 meV per atom below the crystal.", "At its size, the gap in r²SCAN+rVV10 is typically 20 to 40% too narrow, by our tests, and can be under half the real one."]}, "run_times": {"this_property": ["Our DFT code, r²SCAN+rVV10 single point with density of states, 2 runs (10 atoms, 144 k-points, 1,568-point k-mesh for the density of states): 39 to 53 s each on 16 vCPUs (AMD EPYC).", "Of these, the runs added for the analysis of the shells (methods run: r²SCAN+rVV10) used 14 vCPU-minutes.", "Of these, the runs added for the analysis of the band edges (methods run: r²SCAN+rVV10) used 10 vCPU-minutes.", "A calculation may also rest on runs that weren't added for it."]}}